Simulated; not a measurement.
{"formula": "La2Ga3Al5", "space_group": "Ibam", "property": "Bader charges", "method": {"name": "r²SCAN, with Bader's analysis of the density", "program": "our DFT code", "known_error": "In our tests on over 100 crystals, our DFT code's and VASP's mean charges of an element differed by 0.01 e in the median, and by about 0.3 e at most, in perchlorates, where our DFT code's match a calculation with all the electrons."}, "notes": ["Sites are numbered by element in the order of the structure's list, and are given only where an element's atoms differ by 0.05 e or more.", "A Bader charge is not an oxidation state: in a salt it's usually smaller, and in an alloy it also counts how the atoms share the space.", "Our own script averages the atoms' charges, and gives any maximum of the density on a bond between two like atoms of a non-metal or metalloid to those atoms.", "Electrons between the atoms, as in an electride, count as an atom's unless the density has a maximum there."], "values": {"mean_charges_e": {"La": 1.38, "Ga": -1.78, "Al": 0.52}, "charges_of_unlike_sites_e": {"Ga1": -1.28, "Ga2": -2.03, "Al1": 1.03, "Al2": 0.44, "Al3": 0.34}, "mean_basin_volumes_Å3": {"La": 23.6, "Ga": 27.3, "Al": 15.5}}, "structure": {"cell": {"a": 10.808, "b": 12.398, "c": 6.17}, "sites": [["La", "8j", 0.2431, 0.1262, 0], ["Ga", "4a", 0, 0, 0.25], ["Ga", "8j", 0.1403, 0.3811, 0], ["Al", "4b", 0.5, 0, 0.25], ["Al", "8g", 0, 0.2632, 0.25], ["Al", "8j", 0.1259, 0.871, 0]], "relaxed_in": "r²SCAN", "starting_structure": "a calculated one from the Alexandria database"}, "ground_state": {"method": "r²SCAN", "program": "our DFT code", "energy_above_hull_meV_per_atom": 25, "magnetic_order": "none"}, "run_times": {"this_property": ["Our DFT code, r²SCAN single point with Bader charges (20 atoms, 256 k-points): 25 s on 16 vCPUs (AMD EPYC)."]}}